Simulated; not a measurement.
{"formula": "Tl2NbI4Br2", "space_group": "C2/m", "property": "band gap", "method": {"name": "HSE06, without phonons or spin–orbit coupling", "program": "dft", "known_error": "In our one test on a magnet of a 4d or 5d metal HSE06's gap was about 2 eV wider than the measured one, and in 44 magnetic insulators of 3d metals it missed by 0.7 eV on average."}, "notes": ["Whether the gap is direct is judged in the zone of the magnetic cell, which is twice as large as the crystal's primitive cell and folds its bands.", "Spin–orbit coupling, which is left out, may narrow this gap.", "In our tests on 202 insulators with thallium, it took 0.15 eV off the gap in the median, and up to 1.0.", "An atomic sphere holds only a third to three quarters of a 4d or 5d ion's spin.", "The remaining notes are on the crystal's structure and ground state.", "r²SCAN+rVV10 can choose the wrong magnetic order, or give one to a crystal that really has none."], "structure": {"cell": {"a": 12.568, "b": 8.081, "c": 8.125, "beta": 129.58}, "sites": [["Tl", "4i", 0.251, 0, 0.7326], ["Nb", "2a", 0, 0, 0], ["I", "8j", 0.0349, 0.2459, 0.7913], ["Br", "4i", 0.2553, 0, 0.3051]], "relaxed_in": "r²SCAN+rVV10", "starting_structure": "a calculated one from the Alexandria database"}, "values": {"band_gap_eV": 1.28, "gap_type": "indirect", "least_direct_gap_eV": 1.51, "band_gap_with_spin_orbit_eV": null, "sizes_of_the_largest_moments_within_atomic_spheres_μB": {"Nb": 0.67}}, "ground_state": {"method": "r²SCAN+rVV10", "program": "dft", "energy_above_hull_meV_per_atom": 5, "band_gap_eV": 0.41, "band_gap_with_spin_orbit_eV": 0.4, "magnetic_order": "antiferromagnetic"}, "notes_on_the_results": {"notes": ["HSE06 with spin–orbit coupling isn't set up here for magnets. The change that the coupling makes in r²SCAN+rVV10 would leave a gap of 1.27 eV, but what it does to this partly filled shell there needn't hold in HSE06."]}, "run_times": {"this_property": ["HSE06 single point with band energies (18 atoms, 12 k-points, bands at 9 k-points, spin-polarised): 95 s on 32 vCPUs (Intel Xeon)."]}}